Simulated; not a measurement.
{"formula": "Ni12IrZn3", "space_group": "P4/mmm", "property": "Bader charges", "method": {"name": "r²SCAN, with Bader's analysis of the density", "program": "our DFT code", "known_error": "In our tests on over 100 crystals, our DFT code's and VASP's mean charges of an element differed by 0.01 e in the median, and by about 0.3 e at most, in perchlorates, where our DFT code's match a calculation with all the electrons."}, "notes": ["Sites are numbered by element in the order of the structure's list, and are given only where an element's atoms differ by 0.05 e or more.", "A Bader charge is not an oxidation state: in a salt it's usually smaller, and in an alloy it also counts how the atoms share the space.", "Our own script averages the atoms' charges, and gives any maximum of the density on a bond between two like atoms of a non-metal or metalloid to those atoms.", "Electrons between the atoms, as in an electride, count as an atom's unless the density has a maximum there.", "The values leave out spin–orbit coupling.", "The remaining notes are on the crystal's structure and ground state.", "The magnetic orders were compared without spin–orbit coupling, which is strong on Ir, and can change which is lowest.", "r²SCAN can give a metal moments that are too large, or that the real one lacks, and can choose the wrong order."], "values": {"mean_charges_e": {"Ni": -0.04, "Ir": -0.5, "Zn": 0.31}, "charges_of_unlike_sites_e": {"Ni1": 0.16, "Ni2": -0.1, "Ni3": -0.09, "Ni4": 0.03, "Ni5": -0.11}, "mean_basin_volumes_Å3": {"Ni": 10.9, "Ir": 15.8, "Zn": 10.5}}, "structure": {"cell": {"a": 3.563, "c": 14.061}, "sites": [["Ni", "1a", 0, 0, 0], ["Ni", "1b", 0, 0, 0.5], ["Ni", "2g", 0, 0, 0.2514], ["Ni", "4i", 0, 0.5, 0.1272], ["Ni", "4i", 0, 0.5, 0.376], ["Ir", "1c", 0.5, 0.5, 0], ["Zn", "1d", 0.5, 0.5, 0.5], ["Zn", "2h", 0.5, 0.5, 0.2537]], "relaxed_in": "r²SCAN", "starting_structure": "a calculated one from the Alexandria database"}, "ground_state": {"method": "r²SCAN", "program": "our DFT code", "energy_above_hull_meV_per_atom": 15, "magnetic_order": "ferromagnetic"}, "run_times": {"this_property": ["Our DFT code, r²SCAN single point with Bader charges (16 atoms, 1,176 k-points, spin-polarised): 2.7 min on 16 vCPUs (Intel Xeon)."]}}